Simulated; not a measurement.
{"formula": "Y2ZnSnGe", "space_group": "Pmmn", "property": "plasma frequency and Fermi velocity", "method": {"name": "r²SCAN", "program": "The DFT code and BoltzTraP2 26.3.1", "known_error": "In our tests on 28 metals, its plasma frequencies missed the measured ones by 13% in the median and were mostly too high, most of all in the magnets Fe and FeSn, at 1.7 and 2.6 times the measured."}, "notes": ["BoltzTraP2 interpolated the bands from 375 irreducible k-points. The sums over the Fermi surface are at 300 K, without spin–orbit coupling. The plasma frequency is Drude's, unscreened. All electrons are taken to have one mean free path λ, which isn't calculated. Correlations that make electrons heavier are left out."], "values": {"plasma_frequency_eV": 2.27, "rms_fermi_velocity_1e5_m_per_s": 4.51, "resistivity_times_mean_free_path_1e-16_ohm_m2": 45.7, "lowest_plasma_frequency_eV": 1.96, "highest_plasma_frequency_eV": 2.59, "resistivity_times_mean_free_path_along_best_axis_1e-16_ohm_m2": 38.1, "resistivity_times_mean_free_path_along_worst_axis_1e-16_ohm_m2": 54.6}, "structure": {"origin_choice": 2, "cell": {"a": 4.385, "b": 7.359, "c": 7.559}, "sites": [["Y", "4e", 0.25, 0.5052, 0.2189], ["Zn", "2a", 0.25, 0.25, 0.5944], ["Sn", "2b", 0.25, 0.75, 0.5982], ["Ge", "2a", 0.25, 0.25, 0.9183]], "relaxed_in": "r²SCAN", "starting_structure": "a calculated one from the Alexandria database"}, "ground_state": {"method": "r²SCAN", "program": "dft", "energy_above_hull_meV_per_atom": 64, "magnetic_order": "none"}, "notes_on_the_results": {"notes": ["The plasma frequency is 2.59 eV along c, 2.20 along a and 1.96 along b, with a root mean square of 2.27. On their own k-mesh, these sums have 0.24 states per eV and atom at the Fermi level.", "The resistivity times λ is 38.1 × 10⁻¹⁶ Ω m² along c, 47.5 along a and 54.6 along b, with a harmonic mean of 45.7."]}, "run_times": {"this_property": ["r²SCAN single point with band energies, 5 runs (10 atoms, 180 k-points): from 10 s (bands at 63 k-points) to 19 s (bands at 320 k-points) on 16 vCPUs (AMD EPYC), summing to 73 s.", "BoltzTraP2, band interpolation and Boltzmann transport, 3 runs (10 atoms, 5 bands): from 4 s (63 irreducible k-points) to 5 s (375 irreducible k-points) on 4 vCPUs (AMD EPYC), summing to 13 s.", "Together these used 20 vCPU-minutes."]}}